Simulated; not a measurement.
{"formula": "Ba3YRu2O9", "space_group": "P6_3/mmc", "property": "surface energy and band edges", "of": {"face": "(1 0 -1 2)", "terminations": ["2 O (out of RuO2), with half a plane of Ba at 0.61 Å, O (out of BaO2) at 0.71 Å, Ru (out of RuO2) at 1.27 Å and O at 1.98 Å beneath it as cut", "2 O (out of RuO2), with BaO (out of BaO2) at 0.49 Å, half a plane of Ba at 0.61 Å, BaO2 at 0.73 Å, Ru (out of RuO2) at 1.27 Å and O at 1.98 Å beneath it as cut"]}, "method": {"name": "r²SCAN on a slab, with HSE06 for the band edges that are marked so", "program": "dft"}, "notes": ["The cut isn't flat, but goes round some atoms.", "The cut breaks 26.7 Ba–O (2.85 to 3.15 Å), 4.8 Y–O (2.21 Å) and 1.0 Ru–O (1.93 Å) bonds per nm², for the two new faces together.", "The slab's two sides differ, so its energy and stress are their means, and any pair of numbers is in the order of the terminations.", "The slab is bare and stoichiometric. A learned potential (PET-OMat) chose its cut and starting positions, from which r²SCAN relaxed it, with its middle held.", "The remaining notes are on the crystal's structure and ground state.", "r²SCAN can choose the wrong magnetic order, or give one to a crystal that really has none."], "caution": "Some of these results are doubtful; see the notes after them.", "structure": {"cell": {"a": 5.911, "c": 14.463}, "sites": [["Ba", "2b", 0, 0, 0.25], ["Ba", "4f", "1/3", "2/3", 0.0982], ["Y", "2a", 0, 0, 0], ["Ru", "4f", "1/3", "2/3", 0.6617], ["O", "6h", 0.5111, 0.0222, 0.25], ["O", "12k", 0.1757, 0.3514, 0.5886]], "relaxed_in": "r²SCAN", "starting_structure": "a calculated one from the Materials Project", "slab": {"atoms": 150, "thickness_A": 20.9, "surface_cell": {"a": 5.91, "b": 17.72, "gamma": 90.0}}}, "values": {"mean_surface_energy_J_per_m2": null, "ionisation_energy_eV": null, "electron_affinity_eV": null}, "ground_state": {"method": "r²SCAN", "program": "dft", "energy_above_hull_meV_per_atom": 0, "magnetic_order": "antiferromagnetic"}, "notes_on_the_results": {"notes": ["The slab, or the cell that it's set against, may not have kept the crystal's state of spins and orbitals, since the slab has under a quarter of that cell's gap. So its figures are unreliable, and none is given as a value.", "The remaining notes are on the crystal's structure and ground state.", "Without a U, the gap in r²SCAN of a compound with moments on an open d shell can be several times too narrow.", "The ground state leaves out spin–orbit coupling, which is strong on Ru, and can change or remove the moments, and with them the order and any gap."], "on_the_method": {"known_error": "None applies, since it gives no value."}}, "run_times": {"this_property": ["The learned potential PET-OMat, first guess at the structure, which DFT may not use (30 atoms): 9 s on 4 vCPUs (AMD EPYC).", "The learned potential PET-OMat, screening and relaxations of candidate slabs, 5 runs: from 88 s (at most 96 atoms, 1 face) to 13 min (at most 200 atoms, 8 faces) on 16 vCPUs, summing to 21 min.", "r²SCAN single point, 22 runs (spin-polarised): from 16 s (30 atoms, 75 k-points) to 14 min (90 atoms, 40 k-points, cell with vacuum) on 16 vCPUs (AMD EPYC), summing to 97 min.", "r²SCAN single point, 6 runs (150 atoms, 40 k-points, spin-polarised, cell with vacuum): 13 to 31 min each on 32 vCPUs, summing to 2.2 h.", "r²SCAN single point, 2 runs (30 atoms, spin-polarised): 16 s (560 k-points) and 18 s (640 k-points) on one H100 GPU.", "r²SCAN single point, 2 runs (30 atoms, spin-polarised): 3.8 min (90 k-points) and 6.2 min (70 k-points) on 4 vCPUs (Intel Xeon).", "r²SCAN single point, 2 runs (60 atoms, spin-polarised): 50 s (45 k-points) and 74 s (10 k-points, cell with vacuum) on 16 vCPUs (AMD EPYC).", "r²SCAN relaxation in a fixed cell, 10 runs (spin-polarised, cell with vacuum): from 1.7 min (60 atoms, 8 k-points, 6 steps) to 11 min (150 atoms, 8 k-points, 6 steps) on 16 vCPUs (AMD EPYC), summing to 57 min.", "r²SCAN relaxation in a fixed cell, 2 runs (150 atoms, 21 k-points, spin-polarised, cell with vacuum): 13 min (7 steps) and 19 min (9 steps) on 32 vCPUs (AMD EPYC).", "r²SCAN single point with band energies, 4 runs (spin-polarised): from 15 s (30 atoms, 50 k-points, bands at 1 k-point) to 8.1 min (120 atoms, 15 k-points, bands at 18 k-points, cell with vacuum) on 16 vCPUs (AMD EPYC), summing to 21 min.", "r²SCAN single point with band energies (30 atoms, 32 k-points, bands at 1 k-point, spin-polarised): 29 s on 4 vCPUs (AMD EPYC).", "HSE06 single point with band energies (30 atoms, 32 k-points, bands at 2 k-points, spin-polarised): 3.0 min on 16 vCPUs (AMD EPYC).", "HSE06 single point, 3 runs (60 atoms, spin-polarised, cell with vacuum): from 6.5 min (6 k-points) to 11 min (8 k-points) on 16 vCPUs (AMD EPYC), summing to 25 min.", "HSE06 single point, 2 runs (90 atoms, 8 k-points, spin-polarised, cell with vacuum): 30 to 33 min each on 32 vCPUs (Intel Xeon).", "r²SCAN relaxation in a fixed cell (60 atoms, 8 k-points, spin-polarised, cell with vacuum, 9 steps): 2.0 min on 16 vCPUs (AMD EPYC 9R45).", "Together these used 184 vCPU-hours and 34 s of an H100.", "These runs were for 9 cuts of its faces together."]}}